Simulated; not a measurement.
{"formula": "SrMn3(P2O7)2", "space_group": "P2_1/c", "property": "electric field gradients and quadrupole couplings", "method": {"name": "r²SCAN+U (U = 1.7 eV on Mn)", "program": "dft", "known_error": "In our tests on 74 crystals, none a known magnet or with a U, 83 quadrupole couplings lay typically 10% from the measured ones, but small ones can be far off, and in four salts with nearly degenerate d orbitals Fe's Mössbauer splittings were mostly 1.6 to 3 times too large."}, "notes": ["The gradients are for atoms at rest. Vzz is the tensor's principal value of largest size. A coupling is the size of eQVzz/h, for the isotope's tabulated quadrupole moment Q (Stone, IAEA, INDC(NDS)-0833, 2021). A site's number counts its element's sites in the structure's order.", "The gradients are those of the magnetic state, whose order, uneven filling of the orbitals or slight distortion can give a site a gradient or an asymmetry that the structure's symmetry forbids. Where it makes a site's atoms differ, the largest is given. An NQR line leaves out the hyperfine field of that order, which would split it.", "The remaining notes are on the crystal's structure and ground state.", "In our tests on oxides of divalent Mn or Ni, the gap in r²SCAN with a U was mostly too narrow, by up to 1.8 eV.", "r²SCAN+U can choose the wrong magnetic order, or give one to a crystal that really has none."], "caution": "Some of these results are doubtful; see the notes after them.", "values": {"sites": {"Sr": {"Vzz_1e21_V_per_m2": -4.36, "asymmetry": 0.29, "isotope": "87Sr", "quadrupole_coupling_size_MHz": 32.1, "highest_NQR_line_MHz": 5.32}, "Mn1": {"Vzz_1e21_V_per_m2": -2.71, "asymmetry": 0.96, "Vzz_axis": "at 24° to its shortest bond (to O)", "isotope": "55Mn", "quadrupole_coupling_size_MHz": 21.6, "highest_NQR_line_MHz": 5.76}, "Mn2": {"Vzz_1e21_V_per_m2": 1.99, "asymmetry": 0.85, "Vzz_axis": "at 80° to its shortest bond (to O)", "isotope": "55Mn", "quadrupole_coupling_size_MHz": 15.9, "highest_NQR_line_MHz": 4.3}, "P1": {"Vzz_1e21_V_per_m2": 5.81, "asymmetry": 0.53}, "P2": {"Vzz_1e21_V_per_m2": 6.23, "asymmetry": 0.24}, "O1": {"Vzz_1e21_V_per_m2": 8.46, "asymmetry": 0.27, "isotope": "17O", "quadrupole_coupling_size_MHz": 5.24, "highest_NQR_line_MHz": 1.55}, "O2": {"Vzz_1e21_V_per_m2": 8.46, "asymmetry": 0.54, "isotope": "17O", "quadrupole_coupling_size_MHz": 5.23, "highest_NQR_line_MHz": 1.49}, "O3": {"Vzz_1e21_V_per_m2": 13.5, "asymmetry": 0.4, "isotope": "17O", "quadrupole_coupling_size_MHz": 8.37, "highest_NQR_line_MHz": 2.44}, "O4": {"Vzz_1e21_V_per_m2": 8.47, "asymmetry": 0.3, "isotope": "17O", "quadrupole_coupling_size_MHz": 5.24, "highest_NQR_line_MHz": 1.55}, "O5": {"Vzz_1e21_V_per_m2": 8.59, "asymmetry": 0.51, "isotope": "17O", "quadrupole_coupling_size_MHz": 5.32, "highest_NQR_line_MHz": 1.52}, "O6": {"Vzz_1e21_V_per_m2": 8.51, "asymmetry": 0.77, "isotope": "17O", "quadrupole_coupling_size_MHz": 5.27, "highest_NQR_line_MHz": 1.45}, "O7": {"Vzz_1e21_V_per_m2": 9.37, "asymmetry": 0.49, "isotope": "17O", "quadrupole_coupling_size_MHz": 5.8, "highest_NQR_line_MHz": 1.67}}}, "structure": {"cell": {"a": 7.69, "b": 7.819, "c": 9.662, "beta": 111.68}, "sites": [["Sr", "2a", 0, 0, 0], ["Mn", "2b", 0.5, 0, 0], ["Mn", "4e", 0.3078, 0.1201, 0.4668], ["P", "4e", 0.106, 0.061, 0.7044], ["P", "4e", 0.3803, 0.7044, 0.1925], ["O", "4e", 0.0889, 0.5212, 0.8], ["O", "4e", 0.1213, 0.1833, 0.5884], ["O", "4e", 0.1819, 0.6227, 0.1776], ["O", "4e", 0.2298, 0.117, 0.864], ["O", "4e", 0.3309, 0.8735, 0.1113], ["O", "4e", 0.4666, 0.5815, 0.1132], ["O", "4e", 0.4907, 0.7143, 0.359]], "relaxed_in": "r²SCAN+U (U = 1.7 eV on Mn)", "starting_structure": "a measured one from the Crystallography Open Database"}, "ground_state": {"method": "r²SCAN+U", "program": "dft", "energy_above_hull_meV_per_atom": 0, "magnetic_order": "ferrimagnetic", "kind_of_order_is_decided_in_this_method": false}, "notes_on_the_results": {"notes": ["By Löwdin's projections, Mn1's d orbitals hold 5.20 electrons, and dxy + dx²−y² − (dxz + dyz)/2 − dz² is −0.01, with z along the axis of Vzz; Mn2's d orbitals hold 5.19 electrons, and dxy + dx²−y² − (dxz + dyz)/2 − dz² is +0.01, with z along the axis of Vzz. These counts move charge from anions to cations, so they compare only between sites with like neighbours, and to about 0.03 electron. A positive imbalance makes Vzz more positive, but uneven p orbitals, which aren't counted, often outweigh it.", "Where the asymmetry is near 1, Vzz's sign and axis say little.", "The remaining notes are on the crystal's structure and ground state.", "The magnetic order is undecided, since the lowest states are too close to rank with confidence.", "The gap depends on the order: in r²SCAN+U and on the same k-points, another state, with opposed spins and no net moment, has a gap that is 0.10 eV wider."]}, "run_times": {"this_property": ["r²SCAN+U single point with electric field gradients (44 atoms, 72 k-points, spin-polarised): 61 s on 16 vCPUs (AMD EPYC).", "r²SCAN+U single point (44 atoms, 72 k-points, spin-polarised): 67 s on 16 vCPUs (AMD EPYC).", "Together these used 34 vCPU-minutes."]}}